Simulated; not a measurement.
{"formula": "Li2MoO4", "space_group": "R-3", "property": "the elastic constants, and the bulk, shear and Young's moduli, in a hybrid", "method": {"name": "small strains in a hybrid, starting from the crystal as relaxed in B3LYP", "program": "dft", "run_in": "B3LYP", "as_run": ["The DFT code strained the relaxed crystal in B3LYP. Its stresses are corrected for a coarse k-mesh by runs of r²SCAN."], "in_general": "The crystal is strained slightly along each independent direction, in the hybrid that relaxed it and its own magnetic order. Each cell's atoms are relaxed on a coarse k-mesh, and r²SCAN's change of stress on a fine one corrects for that, except in a magnetic or correlated insulator, or where a strain nearly closes r²SCAN's gap. The moduli are Hill's means at 0 K. The DFT code relaxes the crystal and each strained cell's atoms, and gives the stresses. Our own scripts combine them and fit the constants."}, "notes": ["The DFT code strained the relaxed crystal in B3LYP. Its stresses are corrected for a coarse k-mesh by runs of r²SCAN."], "structure": {"cell": {"a": 14.445, "c": 9.622}, "sites": [["Li", "18f", 0.0165, 0.2103, 0.4141], ["Li", "18f", 0.0192, 0.2123, 0.0852], ["Mo", "18f", 0.0159, 0.2119, 0.7498], ["O", "18f", 0.0009, 0.3259, 0.7487], ["O", "18f", 0.0837, 0.2103, 0.5975], ["O", "18f", 0.0849, 0.2117, 0.9019], ["O", "18f", 0.0971, 0.2099, 0.2494]], "relaxed_in": "B3LYP", "starting_structure": "a measured one from the Crystallography Open Database"}, "values": {"bulk_modulus_in_GPa": 45, "shear_modulus_in_GPa": 21, "Young's_modulus_in_GPa": 54}, "notes_on_the_results": {"notes": ["Elastic constants in GPa (atoms relaxed under strains of about 1%, x along a and y in the plane of a and b): C₁₁ = 72.1, C₁₂ = 36.4, C₁₃ = 24.5, C₃₃ = 91.2, C₄₄ = 19.0, C₁₄ = 0.4, C₁₅ = −0.2.", "A polycrystal, by Hill's mean: bulk modulus 45.1 GPa, shear modulus 20.7 GPa, Young's modulus 53.7 GPa, Poisson's ratio 0.30.", "Held at the hybrid's lattice and not its own, and with its atoms relaxed, r²SCAN gives a bulk modulus of 41.4 GPa and a shear modulus of 18.7 GPa."]}, "run_times": {"this_calculation": ["r²SCAN relaxation in a fixed cell for the elastic constants, 5 runs (42 atoms, 32 k-points): from 20 s (6 steps) to 68 s (5 steps) on 16 vCPUs, summing to 4.2 min.", "B3LYP relaxation in a fixed cell for the elastic constants, 4 runs (42 atoms, 4 k-points, 4 steps): 32 to 70 s each on 16 vCPUs (Intel Xeon), summing to 2.8 min.", "r²SCAN single point for the elastic constants, 4 runs (42 atoms, 4 k-points): 12 s each on 4 vCPUs (Intel Xeon), summing to 48 s.", "r²SCAN single point for the elastic constants, 4 runs (42 atoms, 32 k-points): 10 to 16 s each on 16 vCPUs, summing to 47 s.", "Together these used 2.1 vCPU-hours."]}}